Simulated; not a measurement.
{"formula": "Rb3Fe2Cl9", "space_group": "P-3m1", "property": "orbital make-up of the electronic states", "method": {"name": "r²SCAN+U+rVV10 (U = 2.5 eV on Fe), with Löwdin's projections of the states", "program": "our DFT code", "known_error": "In our tests on eleven compounds of Cr to Ni, VASP's U, which acts on other orbitals than our DFT code's, gave the d states 1 to 9 points more of the valence edge, in one made the lowest empty state another band's, and moved the d states' centre up by up to 0.4 eV and the anion's p down by up to 0.6 in the five where those were compared, while another choice of orbitals often changes a share by 10 to 60% of itself."}, "notes": ["Our DFT code projects the states on free atoms' orbitals, made orthogonal by Löwdin's method, and our own script averages over energy, so counts and shares are approximate.", "A shell's centre is the mean energy of the middle 80% of its filled states, over all its element's atoms, and its marks are the means around their 10% and 90% points. Its count includes its share of the bonds, so a formally empty shell has one too.", "Energies are from the valence-band top, and states are counted down to −12 eV, or −17 for Rb 4p and Cl 3p. A shell may have gaps between its marks, so its centre is a mean and needn't be a level. Weight in a distant band can pull a mark far out, and the centre too.", "The U lowers the filled states of the shell that it acts on and raises the empty ones, so these figures depend on its size.", "The shares of the highest filled and the lowest empty state are means over any states that are degenerate with them. Those within 0.3 eV can differ, since a flatter band nearby can outweigh that state.", "The rest of the states lies in shells that aren't named, such as most elements' outer s, or in no orbital, as between the atoms. Most metals' empty p shells aren't projected on, so their neighbours' counts and shares take in part of that weight.", "These states are calculated without spin–orbit coupling, which would split Rb 4p.", "The remaining notes are on the crystal's structure and ground state.", "In our tests on five chlorides and bromides, the gap in r²SCAN with a U was up to 1.5 eV too narrow.", "r²SCAN+U+rVV10 can choose the wrong magnetic order, or give one to a crystal that really has none."], "values": {"filled_shells": {"Rb 4p": {"electrons_per_atom": 6.0, "centre_eV": -8.49, "lower_mark_eV": -8.5, "upper_mark_eV": -8.4}, "Fe 3d": {"electrons_per_atom": 5.8, "centre_eV": -5.7, "lower_mark_eV": -6.3, "upper_mark_eV": -1.8}, "Cl 3p": {"electrons_per_atom": 5.6, "centre_eV": -1.48, "lower_mark_eV": -3.3, "upper_mark_eV": -0.3}}, "shares_within_0.3_eV_of_the_valence_band_top_percent": {"Cl 3p": 96, "Fe 3d": 3, "the rest": 1}, "shares_within_0.3_eV_of_the_conduction_band_bottom_percent": {"Fe 3d": 85, "Cl 3p": 13, "the rest": 2}, "shares_of_the_highest_filled_state_percent": {"Cl 3p": 97, "Fe 3d": 3, "the rest": 1}, "shares_of_the_lowest_empty_state_percent": {"Fe 3d": 73, "Cl 3p": 20, "the rest": 7}}, "structure": {"cell": {"a": 6.925, "c": 8.572}, "sites": [["Rb", "1a", 0, 0, 0], ["Rb", "2d", "1/3", "2/3", 0.3412], ["Fe", "2d", "1/3", "2/3", 0.8162], ["Cl", "3e", 0.5, 0, 0], ["Cl", "6i", 0.1707, 0.8293, 0.678]], "relaxed_in": "r²SCAN+U+rVV10 (U = 2.5 eV on Fe)", "starting_structure": "a calculated one from the Alexandria database"}, "ground_state": {"method": "r²SCAN+U+rVV10", "program": "our DFT code", "energy_above_hull_meV_per_atom": 0, "magnetic_order": "antiferromagnetic"}, "notes_on_the_results": {"notes": ["The highest energy at which Rb 4p holds most of the states is −8.38 eV, and the next band begins 2.05 eV above that."]}, "run_times": {"this_property": ["Our DFT code, r²SCAN+U+rVV10 single point with density of states (14 atoms, 75 k-points, 700-point k-mesh for the density of states, spin-polarised): 79 s on 16 vCPUs (Intel Xeon)."]}}